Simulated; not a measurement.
{"formula": "NiPO4", "space_group": "Pnma", "property": "lattice thermal conductivity", "of": {"temperature_K": 300}, "method": {"name": "the phonons' Boltzmann equation with three-phonon, four-phonon and isotope scattering but none by electrons or spins, and wave-like tunnelling between branches, on forces from r²SCAN+U", "program": "The DFT code, phono3py 4.13 and FourPhonon 1.3, with our own scripts for the force constants", "known_error": "In our test on six metals, against the lattice's part in published calculations that have the electrons' scattering, three came within 15% and three were about 2 to 4 times too high, and four carbides and nitrides that we checked for their high values were 4 to 9 times too high."}, "notes": ["The crystal is taken as perfectly ordered, and any mixing of its elements on one kind of site, as in a solid solution, would usually lower the conductivity, and greatly if their masses differ widely.", "The conductivity is a mean over directions, for the perfect lattice as it is at 0 K, whether or not that survives to this temperature.", "The force constants were fitted to the forces in 58 randomly displaced supercells, without the long-range forces of Born charges, which need a gap.", "The forces are those of the ferromagnetic state that was calculated, at 0 K. Heat that the spins carry is left out, and so is their scattering of phonons. That scattering would lower the lattice's part, above all where the spins are disordered.", "The strongest bonds set the cubic forces' share, which says little of a loosely held atom.", "The carriers' medians are weighted by the heat that each mode carries, and that of the free path needn't be the product of the other two. These medians follow whichever modes still carry the heat, so more scattering can raise them.", "Branches are counted from the lowest at each wavevector.", "The phonons' mesh has 315 wavevectors, and a listed mode's share of the heat is that of all its equivalent wavevectors together. The modes nearest Γ also stand for the longer waves that the mesh misses, so their shares, and those of the lowest frequencies, depend on the mesh.", "Tunnelling between branches is in the conductivity, and is left out of the shares of the heat and of the medians.", "An element's sites are numbered in the order in which the structure lists them.", "The heat capacity and the diffusivity too are the vibrations' alone.", "The supercells' electrons are smeared by 0.2 eV, which weakens any anomaly that comes from the Fermi surface.", "Wavevectors q are in the reciprocal axes of the conventional cell.", "The remaining notes are on the crystal's structure and ground state.", "r²SCAN+U can choose the wrong magnetic order, or give one to a crystal that really has none."], "caution": "Some of these results are doubtful; see the notes after them.", "structure": {"cell": {"a": 9.573, "b": 5.632, "c": 4.675}, "sites": [["Ni", "4c", 0.2274, 0.25, 0.0652], ["P", "4c", 0.4102, 0.25, 0.6137], ["O", "4c", 0.0664, 0.25, 0.8273], ["O", "4c", 0.3902, 0.25, 0.2915], ["O", "8d", 0.1639, 0.5389, 0.2701]], "relaxed_in": "r²SCAN+U (U = 2.4 eV on Ni)", "starting_structure": "a calculated one from the Alexandria database"}, "values": {"conductivity_W_per_m_K": 7.3, "conductivity_by_axis_W_per_m_K": {"a": 6.5, "b": 7.7, "c": 7.7}, "isotopically_pure_conductivity_W_per_m_K": 7.3, "conductivity_in_100_nm_grains_W_per_m_K": 4.9, "conductivity_by_axis_within_one_100_nm_grain_W_per_m_K": {"a": 4.3, "b": 5.3, "c": 5.0}, "frequency_below_which_heat_is_carried_in_100_nm_grains_cm-1": {"50%": 95, "90%": 221}, "percent_of_heat_by_the_lowest_three_branches_in_100_nm_grains": 61, "lattice_thermal_diffusivity_mm2_per_s": 2.8, "isochoric_heat_capacity_MJ_per_m3_K": 2.65, "heat_carriers": {"median_free_path_nm": 33, "median_speed_km_per_s": 3.5, "median_lifetime_ps": 8.9, "percent_of_heat_capacity_that_carries_half_the_heat": 0.86}, "frequency_below_which_heat_is_carried_cm-1": {"50%": 71, "90%": 178}, "percent_of_heat_by_frequency_cm-1": {"0 to 50": 31, "50 to 75": 22, "75 to 100": 15, "100 to 125": 14, "125 to 150": 5, "150 to 175": 4, "175 to 200": 2, "200 to 225": 2, "225 to 250": 2, "over 250": 5}, "percent_of_heat_by_branch": {"1": 23, "2": 29, "3": 21, "4": 6, "5": 5, "6": 2, "7 to 72": 14}, "modes_that_carry_the_most_heat": [{"branch": 3, "at": "q = (0, 0, 1/9)", "equivalent_wavevectors": 2, "frequency_cm-1": 47, "speed_km_per_s": 5.8, "lifetime_ps": 32, "percent_of_heat": 3.0}, {"branch": 2, "at": "q = (0, 0, 1/9)", "equivalent_wavevectors": 2, "frequency_cm-1": 31, "speed_km_per_s": 3.9, "lifetime_ps": 68, "percent_of_heat": 2.9}, {"branch": 3, "at": "q = (0, 1/7, 0)", "equivalent_wavevectors": 2, "frequency_cm-1": 52, "speed_km_per_s": 5.8, "lifetime_ps": 25, "percent_of_heat": 2.6}, {"branch": 2, "at": "q = (1/5, 0, 0)", "equivalent_wavevectors": 2, "frequency_cm-1": 27, "speed_km_per_s": 3.8, "lifetime_ps": 74, "percent_of_heat": 2.5}, {"branch": 2, "at": "q = (1/5, 1/7, 1/9)", "equivalent_wavevectors": 8, "frequency_cm-1": 56, "speed_km_per_s": 4.0, "lifetime_ps": 19, "percent_of_heat": 2.5}, {"branch": 2, "at": "q = (1/5, 0, 1/9)", "equivalent_wavevectors": 4, "frequency_cm-1": 38, "speed_km_per_s": 3.7, "lifetime_ps": 39, "percent_of_heat": 2.4}, {"branch": 2, "at": "q = (0, 1/7, 0)", "equivalent_wavevectors": 2, "frequency_cm-1": 32, "speed_km_per_s": 3.8, "lifetime_ps": 55, "percent_of_heat": 2.4}, {"branch": 3, "at": "q = (1/5, 0, 0)", "equivalent_wavevectors": 2, "frequency_cm-1": 39, "speed_km_per_s": 5.1, "lifetime_ps": 36, "percent_of_heat": 2.2}], "heat_capacity_weighted_anharmonic_linewidth_percent_of_frequency": 1.9, "cubic_forces_at_classical_thermal_displacements_percent_of_harmonic": 15, "four_phonon_percent_of_heat_carrying_phonons_scattering": 5, "tunnelling_percent_of_conductivity": 4}, "ground_state": {"method": "r²SCAN+U", "program": "dft", "energy_above_hull_meV_per_atom": 149, "magnetic_order": "ferromagnetic"}, "notes_on_the_results": {"notes": ["In r²SCAN+U the crystal has no gap, or one of under 0.1 eV. Heat that electrons carry, which is most of a good metal's, is left out, and so is their scattering of phonons. In our test, InAs, InSb and black phosphorus, whose calculated gaps are under 0.1 eV, came within 13% of their measured conductivities. Cu, TiC and θ-TaN came within 15% of the lattice's part in published calculations that have that scattering, but W was 4 times as high. Al was about 2 to 3.5 times as high as published even without it. TiN, HfN, TaC and NbC, which were checked for their high values, were 4 to 9 times as high as published lattice parts.", "The conductivity would be 5% higher without four-phonon scattering, and unchanged in the relaxation-time approximation.", "Our own correction for the longest sound waves, which phono3py's mesh samples poorly, gives 15% of the conductivity.", "The grains' walls are taken to scatter every phonon. The conductivity in grains includes 0.33 W/(m K) of tunnelling, which was calculated again with the walls' scattering added to the modes' widths. The values by axis within one grain include tunnelling.", "Tunnelling isn't calculated again for the mean values without four-phonon scattering and with one isotope of each element, but is held at 0.32 W/(m K).", "By the fitted force constants, the lowest optical mode at Γ is 81 cm⁻¹, moving the atoms mostly along c, with 42% of its kinetic energy on O (28% on O3 and 12% on O2), 38% on Ni and 20% on P; and the lowest mode of the waves that double the cell, at q = (1/2, 0, 0), is 54 cm⁻¹, moving the atoms mostly along c, with 42% of its kinetic energy on O (24% on O3 and 11% on O2), 38% on Ni and 21% on P. A mode can be low because its atoms are heavy, so these shares needn't show which atom is held most loosely.", "A separate calculation of its harmonic spectrum, by frozen waves, found no imaginary mode at its own wavevectors.", "The remaining notes are on the crystal's structure and ground state.", "Another structure of this formula, one from the Materials Project in space group P2_1/m, lies 25 meV per atom below the crystal.", "The crystal comes out as a metal with its U, which suits insulators: a U favours moments, and an order of charges or orbitals that would open a gap can be missed."]}, "run_times": {"this_property": ["Drawing of randomly displaced supercells: 3 s on 4 vCPUs (AMD EPYC).", "r²SCAN+U single point, 62 runs (spin-polarised): from 93 s (72 atoms, 36 k-points) to 11 min (120 atoms, 48 k-points) on 16 vCPUs, summing to 2.9 h.", "phono3py and FourPhonon, phonon Boltzmann transport with three-phonon scattering and randomly sampled four-phonon processes, after a fit of force constants to given forces (24 atoms, 315 three-phonon q-points): 4.2 min on 16 vCPUs (AMD EPYC).", "Together these used 48 vCPU-hours."]}}